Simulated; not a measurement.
{"formula": "CdZn3Se4", "space_group": "P-43m", "property": "point defect", "of": {"defect": "Li on Cd's site"}, "method": {"name": "HSE06 supercell at one k-point, with the atoms held where r²SCAN left them after a search in PBEsol, and corrected for its size", "program": "VASP 6.6.1, with our DFT code for the band gap and the permittivities, and pydefect 0.10.1 for the correction", "known_error": "Only two deep acceptors' levels were checked, which were 0.06 and 0.13 eV deeper than measured; it binds localised holes less deeply than our study in r²SCAN, by up to 2 eV in the widest gaps."}, "notes": ["Charges from +1 to −1 were calculated, in a supercell of 48 atoms whose images lie 10.0 Å apart. There, at one mean-value k-point, away from Γ, VASP relaxed ten defect structures with PBEsol, and then, with r²SCAN, the best at each charge that the defect held. A relaxation stops, often at its first step in the second functional, once it is predicted to gain under 4 meV more in the first or 8 meV in the second, and that gain is counted. One that runs out of steps may have up to 50 meV left. The size correction (after Kumagai and Oba) uses a static permittivity of 9.7.", "This Li has no valence electron left to give once the defect's charge is −1, so at +1 the further holes are on the host's atoms. Only the nearest neighbours are listed, so longer bonds may be left out.", "The remaining notes are on the crystal's structure and ground state.", "The gap in r²SCAN is typically 20 to 30% too narrow, by our tests."], "caution": "Some of these results are doubtful; see the notes after them.", "values": {"host_band_gap_eV": 2.1, "stable_charges": [1, -1], "further_charges_may_be_stable": true, "transition_levels": [{"charges": "+1/-1", "above_valence_band_eV": 0.14, "below_conduction_band_eV": 1.96}]}, "structure": {"cell": {"a": 5.783}, "sites": [["Cd", "1a", 0, 0, 0], ["Zn", "3c", 0, 0.5, 0.5], ["Se", "4e", 0.2615, 0.2615, 0.2615]], "relaxed_in": "r²SCAN", "starting_structure": "a calculated one from the Materials Project"}, "ground_state": {"method": "r²SCAN", "program": "our DFT code", "energy_above_hull_meV_per_atom": 14, "magnetic_order": "none"}, "notes_on_the_results": {"notes": ["VASP then ran HSE06 on three of the defect's structures and on the perfect cell, with the atoms held. Those are the states that were stable in r²SCAN or might become so, and the hybrid hasn't tested any other charge. The valence-band top is the perfect cell's highest level, moved by r²SCAN's step from its k-point to the true top, and the gap of 2.1 eV is HSE06's by our DFT code.", "As the Fermi level rises through the gap, the defect's charge goes from +1 to −1. (+1/−1) lies 0.14 eV above the valence-band top and 1.96 eV below the conduction-band bottom. It takes more than one electron at once, but there the charge 0 lies 0.03 eV higher by a hydrogen-like estimate, so near that a negative U isn't shown.", "Counting from the valence-band top, the study from r²SCAN's energies, in the same gap, has (0/−1) at 0.16 eV. That study's energy at a charge of 0 isn't plain r²SCAN's, whose self-interaction tends to spread a carrier. The trapped hole's energy is taken from its orbital, as calculated in the same structure without that carrier.", "At a charge of −1, it has 4 Se at 2.50 Å, where Cd had 4 Se at 2.62 Å. At a charge of +1, it has 4 Se at 2.38 to 2.52 Å, where Cd had 4 Se at 2.62 Å, and lies 0.4 Å off the site, and 2 Se atoms have moved 1.0 Å off their sites, and two Se have formed a bond of 2.43 Å.", "No starting structure put a second hole into the first one's distortion, so a state with two may lie lower than any here, which would deepen its level or add one.", "A charge of 0 came out stable in r²SCAN, and here its energy is only an estimate, so the level that skips it may be false.", "The remaining notes are on the crystal's structure and ground state.", "Learned potentials relaxed some other structures of this formula and put them higher, and DFT didn't calculate them, so one may still be lower."]}, "run_times": {"this_property": ["Our DFT code, r²SCAN single point (8 atoms, 54 k-points): 6 s on 4 vCPUs (Intel Xeon).", "Our DFT code, HSE06 single point (8 atoms, 54 k-points): 16 s on 16 vCPUs (Intel Xeon).", "Our DFT code, r²SCAN single point with band energies (8 atoms, 5×5×5 k-mesh, bands at 4 k-points): 6 s on 4 vCPUs (Intel Xeon).", "Our DFT code, r²SCAN DFPT Γ-point phonons, permittivity and Born charges with their ground state (8 atoms, 5×5×5 k-mesh, 7×7×7 k-mesh for the density and further k-points of its own for the field's response): 54 s on 16 vCPUs (Intel Xeon).", "pydefect, finite-size charge corrections, 17 runs: 2 to 3 s each on 4 vCPUs, summing to 40 s.", "Its runs, timed or not, include those on the perfect crystal, and the semilocal search for the defect's structures."]}}